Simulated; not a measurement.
{"material": "amorphous Al₀.₈Ta₀.₂O₁.₄₆N₀.₁₆ on GaN", "family": "amorphous insulators on GaN and silicon carbide", "design": {"channel": "GaN", "host": "Al", "guest": "Ta", "share": 0.2, "nitrogen": 0.1}, "what": "one periodic stack of amorphous Al₀.₈Ta₀.₂O₁.₄₆N₀.₁₆ and GaN(0001), with two interfaces", "formula": "Al37Ga120Ta9H18N128O75", "method": "Quenched from the melt with the learned potential PET-MAD, and partly relaxed in r²SCAN with the channel's inner planes held. The barriers use this stack's line-up, HSE06 edges for the channel, and dielectric-dependent PBE0 edges for the vibrating glass. The channel is two mirrored halves, whose backs are capped with hydrogen and face each other across a gap.", "check_against_measurements": {"summary": "Barriers for holes were compared with 18 photoemission values from three groups, mostly of simple oxides on GaN. A change of insulator within one group's values was 0.63 eV off, against 1.03 eV for predicting no change, but among the metal oxides alone it was hardly better than predicting no change. Barriers for electrons failed the same check (1.6 eV off, no better than no change), and oxynitrides, the interface's own dipole and the other properties are unchecked.", "properties": {"barrier for holes": {"bar": "missed, with an error in a change of 0.63 eV, where 0.5 was allowed and predicting no change gives 1.03", "least_change_taken_as_resolved": "0.65 eV"}}, "failed": {"barrier for electrons": "an error in a change of 1.63 eV, against a bar of 0.50 and 1.60 for predicting no change"}}, "known_limit": "Against 12 measured cases on GaN and SiC, ten of this method's conduction edges were within about 0.8 eV, as often high as low. MgO's was about 3 eV too low, and that of an oxide of Al and Ti 1.5 eV too high. So a change in the barrier for electrons between insulators was no better than predicting none.", "caveats": ["By our own rule, a cell is partly crystallised if its cations' strongest Bragg peak is over half a perfect crystal's. Glassy ones have 0.15 to 0.4 of it, and some lie between.", "The hybrid's gaps of these glasses can miss those of real films by about 2 eV either way. Silica's is 9.9 eV against a measured 8.9 (Afanas'ev and Stesmans, 2000), and MgO's barriers on GaN are 2.3 eV for holes and 0.1 for electrons, against a measured 1.2 and 2.8 (Supardan and colleagues, 2019)."], "against_photoemission": "This very pair wasn't compared. In the check's Al₂O₃ on GaN, the insulator's conduction edge over the channel's valence edge is 0.13 eV above the median of 3 series of measurements (whose values span 0.8 eV), and the barrier for holes is within 0.1 eV of the median of 2 series of measurements (whose values span 0.8 eV). Nitrogen moves the valence edge, and this design may miss by another amount.", "quench_ps": 13.8, "partly_crystallised": false, "strongest_bragg_peak_of_the_cations": 0.174, "barriers_ev": {"electrons": 1.459, "holes": 1.654}, "r2scan_gap_at_one_k_point_ev": 0.128, "largest_force_left_ev_angstrom": 0.109, "structure_from_learned_potential": {"lattice_angstrom": [[9.567, 5.524, 0.0], [-9.567, 5.524, 0.0], [0.0, 0.0, 46.077]], "sites_fractional": [["Ga", 0.0072, 0.5099, 0.6065], ["Ga", 0.1637, 0.8397, 0.6042], ["Ga", 0.0012, 0.0068, 0.6101], ["Ga", 0.1709, 0.3308, 0.6063], ["Ga", 0.3383, 0.6625, 0.6099], ["Ga", 0.3364, 0.1679, 0.6058], ["Ga", 0.5075, 0.5061, 0.6081], ["Ga", 0.6737, 0.8498, 0.6117], ["Ga", 0.4976, 0.9962, 0.6078], ["Ga", 0.6679, 0.3373, 0.6085], ["Ga", 0.8367, 0.6714, 0.6097], ["Ga", 0.8364, 0.1752, 0.607], ["N", 0.176, 0.6737, 0.5957], ["N", 0.3361, 0.0007, 0.593], ["N", 0.168, 0.1634, 0.5937], ["N", 0.3385, 0.5004, 0.5945], ["N", 0.5015, 0.8307, 0.5959], ["N", 0.5043, 0.3387, 0.5952], ["N", 0.6716, 0.6775, 0.5976], ["N", 0.8369, 0.0083, 0.5949], ["N", 0.6643, 0.1685, 0.5958], ["N", 0.835, 0.5037, 0.5947], ["N", 0.9934, 0.8373, 0.594], ["N", 0.0067, 0.3408, 0.5949], ["Ga", 0.1688, 0.6674, 0.5521], ["Ga", 0.3343, 0.0002, 0.5512], ["Ga", 0.1658, 0.165, 0.5517], ["Ga", 0.3343, 0.5005, 0.552], ["Ga", 0.5006, 0.8324, 0.5529], ["Ga", 0.5008, 0.3343, 0.552], ["Ga", 0.6679, 0.6693, 0.5533], ["Ga", 0.8338, 0.0002, 0.5526], ["Ga", 0.6661, 0.1668, 0.5524], ["Ga", 0.8332, 0.5008, 0.5521], ["Ga", 0.9978, 0.8341, 0.5518], ["Ga", 0.0009, 0.3341, 0.5519], ["N", 0.0, 0.5, 0.5387], ["N", 0.1667, 0.8333, 0.5387], ["N", 0.0, 0.0, 0.5387], ["N", 0.1667, 0.3333, 0.5387], ["N", 0.3333, 0.6667, 0.5387], ["N", 0.3333, 0.1667, 0.5387], ["N", 0.5, 0.5, 0.5387], ["N", 0.6667, 0.8333, 0.5387], ["N", 0.5, 0.0, 0.5387], ["N", 0.6667, 0.3333, 0.5387], ["N", 0.8333, 0.6667, 0.5387], ["N", 0.8333, 0.1667, 0.5387], ["Ga", 0.0, 0.5, 0.4962], ["Ga", 0.1667, 0.8333, 0.4962], ["Ga", 0.0, 0.0, 0.4962], ["Ga", 0.1667, 0.3333, 0.4962], ["Ga", 0.3333, 0.6667, 0.4962], ["Ga", 0.3333, 0.1667, 0.4962], ["Ga", 0.5, 0.5, 0.4962], ["Ga", 0.6667, 0.8333, 0.4962], ["Ga", 0.5, 0.0, 0.4962], ["Ga", 0.6667, 0.3333, 0.4962], ["Ga", 0.8333, 0.6667, 0.4962], ["Ga", 0.8333, 0.1667, 0.4962], ["N", 0.1667, 0.6667, 0.4823], ["N", 0.3333, 1.0, 0.4823], ["N", 0.1667, 0.1667, 0.4823], ["N", 0.3333, 0.5, 0.4823], ["N", 0.5, 0.8333, 0.4823], ["N", 0.5, 0.3333, 0.4823], ["N", 0.6667, 0.6667, 0.4823], ["N", 0.8333, 1.0, 0.4823], ["N", 0.6667, 0.1667, 0.4823], ["N", 0.8333, 0.5, 0.4823], ["N", 0.0, 0.8333, 0.4823], ["N", 1.0, 0.3333, 0.4823], ["Ga", 0.1667, 0.6667, 0.4398], ["Ga", 0.3333, 1.0, 0.4398], ["Ga", 0.1667, 0.1667, 0.4398], ["Ga", 0.3333, 0.5, 0.4398], ["Ga", 0.5, 0.8333, 0.4398], ["Ga", 0.5, 0.3333, 0.4398], ["Ga", 0.6667, 0.6667, 0.4398], ["Ga", 0.8333, 1.0, 0.4398], ["Ga", 0.6667, 0.1667, 0.4398], ["Ga", 0.8333, 0.5, 0.4398], ["Ga", 0.0, 0.8333, 0.4398], ["Ga", 1.0, 0.3333, 0.4398], ["N", 0.0, 0.5, 0.4259], ["N", 0.1667, 0.8333, 0.4259], ["N", 0.0, 0.0, 0.4259], ["N", 0.1667, 0.3333, 0.4259], ["N", 0.3333, 0.6667, 0.4259], ["N", 0.3333, 0.1667, 0.4259], ["N", 0.5, 0.5, 0.4259], ["N", 0.6667, 0.8333, 0.4259], ["N", 0.5, 0.0, 0.4259], ["N", 0.6667, 0.3333, 0.4259], ["N", 0.8333, 0.6667, 0.4259], ["N", 0.8333, 0.1667, 0.4259], ["Ga", 0.0, 0.5, 0.3835], ["Ga", 0.1667, 0.8333, 0.3835], ["Ga", 0.0, 0.0, 0.3835], ["Ga", 0.1667, 0.3333, 0.3835], ["Ga", 0.3333, 0.6667, 0.3835], ["Ga", 0.3333, 0.1667, 0.3835], ["Ga", 0.5, 0.5, 0.3835], ["Ga", 0.6667, 0.8333, 0.3835], ["Ga", 0.5, 0.0, 0.3835], ["Ga", 0.6667, 0.3333, 0.3835], ["Ga", 0.8333, 0.6667, 0.3835], ["Ga", 0.8333, 0.1667, 0.3835], ["N", 0.1667, 0.6667, 0.3696], ["N", 0.3333, 1.0, 0.3696], ["N", 0.1667, 0.1667, 0.3696], ["N", 0.3333, 0.5, 0.3696], ["N", 0.5, 0.8333, 0.3696], ["N", 0.5, 0.3333, 0.3696], ["N", 0.6667, 0.6667, 0.3696], ["N", 0.8333, 1.0, 0.3696], ["N", 0.6667, 0.1667, 0.3696], ["N", 0.8333, 0.5, 0.3696], ["N", 0.0, 0.8333, 0.3696], ["N", 1.0, 0.3333, 0.3696], ["H", 0.3333, 1.0, 0.3474], ["H", 0.1667, 0.1667, 0.3474], ["H", 0.3333, 0.5, 0.3474], ["H", 0.5, 0.8333, 0.3474], ["H", 0.6667, 0.6667, 0.3474], ["H", 0.6667, 0.1667, 0.3474], ["H", 0.8333, 0.5, 0.3474], ["H", 0.0, 0.8333, 0.3474], ["H", 1.0, 0.3333, 0.3474], ["Ga", 0.0004, 0.5055, 0.0015], ["Ga", 0.1653, 0.8354, 0.001], ["Ga", 0.9998, 0.0033, 0.0017], ["Ga", 0.1607, 0.3373, 0.9972], ["Ga", 0.3343, 0.676, 0.0022], ["Ga", 0.3337, 0.1705, 0.0002], ["Ga", 0.502, 0.502, 0.9979], ["Ga", 0.6664, 0.8348, 0.001], ["Ga", 0.5025, 0.0018, 0.9998], ["Ga", 0.6652, 0.3334, 0.0], ["Ga", 0.8291, 0.6701, 0.9991], ["Ga", 0.8297, 0.1683, 0.0005], ["N", 0.1654, 0.6709, 0.0158], ["N", 0.3341, 0.0025, 0.0128], ["N", 0.1664, 0.1735, 0.0128], ["N", 0.3315, 0.5017, 0.0108], ["N", 0.5029, 0.8384, 0.0156], ["N", 0.5005, 0.3371, 0.0139], ["N", 0.6632, 0.6663, 0.0142], ["N", 0.8333, 0.0029, 0.014], ["N", 0.6661, 0.1691, 0.0146], ["N", 0.831, 0.5033, 0.0128], ["N", 0.9989, 0.8364, 0.0142], ["N", 0.9976, 0.3356, 0.0138], ["Ga", 0.1665, 0.6673, 0.0573], ["Ga", 0.334, 0.0003, 0.056], ["Ga", 0.167, 0.1682, 0.0559], ["Ga", 0.3334, 0.4997, 0.0553], ["Ga", 0.501, 0.8345, 0.057], ["Ga", 0.5006, 0.3344, 0.0561], ["Ga", 0.666, 0.6662, 0.0562], ["Ga", 0.8329, 0.0001, 0.0566], ["Ga", 0.6666, 0.1669, 0.0566], ["Ga", 0.8327, 0.5005, 0.0559], ["Ga", 0.9996, 0.8332, 0.0565], ["Ga", 0.0001, 0.3335, 0.0562], ["N", 0.0, 0.5, 0.0703], ["N", 0.1667, 0.8333, 0.0703], ["N", 0.0, 0.0, 0.0703], ["N", 0.1667, 0.3333, 0.0703], ["N", 0.3333, 0.6667, 0.0703], ["N", 0.3333, 0.1667, 0.0703], ["N", 0.5, 0.5, 0.0703], ["N", 0.6667, 0.8333, 0.0703], ["N", 0.5, 0.0, 0.0703], ["N", 0.6667, 0.3333, 0.0703], ["N", 0.8333, 0.6667, 0.0703], ["N", 0.8333, 0.1667, 0.0703], ["Ga", 0.0, 0.5, 0.1127], ["Ga", 0.1667, 0.8333, 0.1127], ["Ga", 0.0, 0.0, 0.1127], ["Ga", 0.1667, 0.3333, 0.1127], ["Ga", 0.3333, 0.6667, 0.1127], ["Ga", 0.3333, 0.1667, 0.1127], ["Ga", 0.5, 0.5, 0.1127], ["Ga", 0.6667, 0.8333, 0.1127], ["Ga", 0.5, 0.0, 0.1127], ["Ga", 0.6667, 0.3333, 0.1127], ["Ga", 0.8333, 0.6667, 0.1127], ["Ga", 0.8333, 0.1667, 0.1127], ["N", 0.1667, 0.6667, 0.1266], ["N", 0.3333, 1.0, 0.1266], ["N", 0.1667, 0.1667, 0.1266], ["N", 0.3333, 0.5, 0.1266], ["N", 0.5, 0.8333, 0.1266], ["N", 0.5, 0.3333, 0.1266], ["N", 0.6667, 0.6667, 0.1266], ["N", 0.8333, 1.0, 0.1266], ["N", 0.6667, 0.1667, 0.1266], ["N", 0.8333, 0.5, 0.1266], ["N", 0.0, 0.8333, 0.1266], ["N", 1.0, 0.3333, 0.1266], ["Ga", 0.1667, 0.6667, 0.1691], ["Ga", 0.3333, 1.0, 0.1691], ["Ga", 0.1667, 0.1667, 0.1691], ["Ga", 0.3333, 0.5, 0.1691], ["Ga", 0.5, 0.8333, 0.1691], ["Ga", 0.5, 0.3333, 0.1691], ["Ga", 0.6667, 0.6667, 0.1691], ["Ga", 0.8333, 1.0, 0.1691], ["Ga", 0.6667, 0.1667, 0.1691], ["Ga", 0.8333, 0.5, 0.1691], ["Ga", 0.0, 0.8333, 0.1691], ["Ga", 1.0, 0.3333, 0.1691], ["N", 0.0, 0.5, 0.183], ["N", 0.1667, 0.8333, 0.183], ["N", 0.0, 0.0, 0.183], ["N", 0.1667, 0.3333, 0.183], ["N", 0.3333, 0.6667, 0.183], ["N", 0.3333, 0.1667, 0.183], ["N", 0.5, 0.5, 0.183], ["N", 0.6667, 0.8333, 0.183], ["N", 0.5, 0.0, 0.183], ["N", 0.6667, 0.3333, 0.183], ["N", 0.8333, 0.6667, 0.183], ["N", 0.8333, 0.1667, 0.183], ["Ga", 0.0, 0.5, 0.2255], ["Ga", 0.1667, 0.8333, 0.2255], ["Ga", 0.0, 0.0, 0.2255], ["Ga", 0.1667, 0.3333, 0.2255], ["Ga", 0.3333, 0.6667, 0.2255], ["Ga", 0.3333, 0.1667, 0.2255], ["Ga", 0.5, 0.5, 0.2255], ["Ga", 0.6667, 0.8333, 0.2255], ["Ga", 0.5, 0.0, 0.2255], ["Ga", 0.6667, 0.3333, 0.2255], ["Ga", 0.8333, 0.6667, 0.2255], ["Ga", 0.8333, 0.1667, 0.2255], ["N", 0.1667, 0.6667, 0.2394], ["N", 0.3333, 1.0, 0.2394], ["N", 0.1667, 0.1667, 0.2394], ["N", 0.3333, 0.5, 0.2394], ["N", 0.5, 0.8333, 0.2394], ["N", 0.5, 0.3333, 0.2394], ["N", 0.6667, 0.6667, 0.2394], ["N", 0.8333, 1.0, 0.2394], ["N", 0.6667, 0.1667, 0.2394], ["N", 0.8333, 0.5, 0.2394], ["N", 0.0, 0.8333, 0.2394], ["N", 1.0, 0.3333, 0.2394], ["H", 0.3333, 1.0, 0.2615], ["H", 0.1667, 0.1667, 0.2615], ["H", 0.3333, 0.5, 0.2615], ["H", 0.5, 0.8333, 0.2615], ["H", 0.6667, 0.6667, 0.2615], ["H", 0.6667, 0.1667, 0.2615], ["H", 0.8333, 0.5, 0.2615], ["H", 0.0, 0.8333, 0.2615], ["H", 1.0, 0.3333, 0.2615], ["N", 0.8512, 0.0659, 0.7541], ["Al", 0.8503, 0.6483, 0.7715], ["Al", 0.8542, 0.3699, 0.6597], ["O", 0.1893, 0.0366, 0.6906], ["Al", 0.6804, 0.514, 0.6663], ["Al", 0.6664, 0.1585, 0.941], ["O", 0.4025, 0.4698, 0.7384], ["N", 0.073, 0.3795, 0.7468], ["O", 0.3985, 0.5704, 0.8031], ["Al", 0.9722, 0.1423, 0.946], ["Ta", 0.001, 0.1201, 0.8289], ["O", 0.9435, 0.8136, 0.7553], ["O", 0.6398, 0.8168, 0.9616], ["O", 0.1272, 0.8607, 0.6429], ["N", 0.5541, 0.1971, 0.9097], ["N", 0.6207, 0.7975, 0.77], ["O", 0.2162, 0.7636, 0.6758], ["O", 0.5388, 0.9947, 0.7456], ["O", 0.6829, 0.6927, 0.8241], ["Al", 0.0424, 0.2002, 0.7593], ["Al", 0.4337, 0.0187, 0.894], ["O", 0.3943, 0.6723, 0.8638], ["Al", 0.2633, 0.5163, 0.7401], ["Al", 0.5045, 0.8175, 0.7382], ["O", 0.1314, 0.8199, 0.96], ["O", 0.7497, 0.2628, 0.8601], ["O", 0.6968, 0.37, 0.6514], ["O", 0.3332, 0.8823, 0.7968], ["Ta", 0.6687, 0.3689, 0.8807], ["O", 0.5234, 0.3405, 0.8565], ["Al", 0.7805, 0.2276, 0.8232], ["O", 0.3299, 0.6954, 0.7493], ["O", 0.359, 0.2885, 0.904], ["N", 0.1814, 0.5923, 0.9144], ["Al", 0.2386, 0.7736, 0.768], ["N", 0.6449, 0.7673, 0.7361], ["Al", 0.6357, 0.6798, 0.9375], ["O", 0.1068, 0.3174, 0.9559], ["O", 0.5419, 0.0063, 0.9601], ["O", 0.4045, 0.8668, 0.9121], ["Al", 0.5767, 0.9415, 0.6755], ["O", 0.6956, 0.9227, 0.65], ["O", 0.6122, 0.1644, 0.8066], ["Ta", 0.2952, 0.5388, 0.8374], ["Al", 0.4993, 0.8373, 0.9447], ["O", 0.9124, 0.6594, 0.8078], ["O", 0.3406, 0.1334, 0.8278], ["Al", 0.7228, 0.1134, 0.7369], ["O", 0.8263, 0.1597, 0.9595], ["O", 0.4385, 0.0321, 0.6969], ["O", 0.1364, 0.5568, 0.8338], ["O", 0.7707, 0.2853, 0.7443], ["O", 0.4382, 0.2141, 0.7376], ["O", 0.5347, 0.5005, 0.9571], ["O", 0.3528, 0.1965, 0.9609], ["Al", 0.5938, 0.5743, 0.7348], ["Al", 0.413, 0.0476, 0.734], ["O", 0.8285, 0.7098, 0.9602], ["Al", 0.8581, 0.701, 0.8905], ["O", 0.6621, 0.5719, 0.7694], ["O", 0.5256, 0.5028, 0.6515], ["O", 0.6459, 0.4648, 0.9122], ["Al", 0.3508, 0.4503, 0.6639], ["Al", 0.3045, 0.6761, 0.6816], ["O", 0.8764, 0.5348, 0.7494], ["O", 0.8405, 0.6539, 0.6515], ["O", 0.4653, 0.9597, 0.6478], ["Al", 0.861, 0.0803, 0.6684], ["Ta", 0.8597, 0.2031, 0.8902], ["O", 0.3535, 0.1407, 0.6448], ["O", 0.2791, 0.0306, 0.8837], ["Al", 0.5786, 0.6449, 0.7945], ["O", 0.0027, 0.7401, 0.7007], ["Al", 0.0292, 0.7009, 0.6641], ["O", 0.216, 0.5162, 0.7013], ["Al", 0.9471, 0.4286, 0.765], ["Al", 0.9894, 0.8443, 0.9473], ["O", 0.6472, 0.2971, 0.96], ["Al", 0.7793, 0.955, 0.7869], ["Al", 0.3563, 0.6888, 0.9009], ["O", 0.3451, 0.6079, 0.6506], ["O", 0.7419, 0.7342, 0.907], ["Ta", 0.4372, 0.0405, 0.8213], ["O", 0.4872, 0.6927, 0.9224], ["O", 0.672, 0.5002, 0.7068], ["O", 0.2128, 0.3172, 0.6445], ["O", 0.8301, 0.5456, 0.8726], ["O", 0.9965, 0.0559, 0.6492], ["O", 0.2373, 0.9018, 0.7423], ["O", 0.2795, 0.3723, 0.851], ["Al", 0.1798, 0.6962, 0.9459], ["O", 0.927, 0.937, 0.7044], ["O", 0.0941, 0.2254, 0.7968], ["Al", 0.0941, 0.9455, 0.8794], ["O", 0.3087, 0.3176, 0.6914], ["O", 0.8932, 0.3873, 0.8025], ["O", 0.3369, 0.7421, 0.9652], ["O", 0.0188, 0.2208, 0.6889], ["O", 0.0396, 0.5353, 0.9625], ["O", 0.0001, 0.0066, 0.9596], ["Al", 0.0083, 0.5666, 0.8138], ["Al", 0.8594, 0.7686, 0.8272], ["N", 0.7303, 0.0405, 0.7002], ["O", 0.9987, 0.5305, 0.6475], ["Ta", 0.3063, 0.9826, 0.6669], ["O", 0.9518, 0.811, 0.8591], ["O", 0.9533, 0.2354, 0.8512], ["O", 0.4709, 0.9927, 0.857], ["O", 0.4645, 0.793, 0.698], ["O", 0.9755, 0.1454, 0.908], ["O", 0.0181, 0.8351, 0.9099], ["Ta", 0.3174, 0.2265, 0.8654], ["Al", 0.7738, 0.4201, 0.7224], ["O", 0.8938, 0.402, 0.697], ["Al", 0.146, 0.1772, 0.6729], ["Al", 0.0672, 0.4385, 0.9351], ["Al", 0.7951, 0.9395, 0.7231], ["O", 0.0923, 0.615, 0.7789], ["O", 0.906, 0.3525, 0.9142], ["Ta", 0.4958, 0.3162, 0.9357], ["Ta", 0.0566, 0.8975, 0.7224], ["Al", 0.0382, 0.3687, 0.7068], ["O", 0.7964, 0.0767, 0.814], ["Al", 0.3262, 0.2746, 0.7283], ["N", 0.1099, 0.0954, 0.8577], ["O", 0.9088, 0.9329, 0.8086], ["O", 0.1552, 0.1571, 0.7407], ["O", 0.6982, 0.0725, 0.9081], ["O", 0.8438, 0.2147, 0.6473]]}, "structure_after_r2scan": {"lattice_angstrom": [[9.567, 5.524, 0.0], [-9.567, 5.524, 0.0], [0.0, 0.0, 46.077]], "sites_fractional": [["Ga", 0.0063, 0.506, 0.607], ["Ga", 0.1631, 0.8357, 0.6047], ["Ga", 0.0007, 0.003, 0.6102], ["Ga", 0.1711, 0.3284, 0.6072], ["Ga", 0.3381, 0.6586, 0.6106], ["Ga", 0.335, 0.1641, 0.6066], ["Ga", 0.507, 0.5018, 0.6087], ["Ga", 0.6732, 0.8447, 0.6117], ["Ga", 0.4979, 0.993, 0.6081], ["Ga", 0.6678, 0.334, 0.6089], ["Ga", 0.8358, 0.6676, 0.6103], ["Ga", 0.8362, 0.1712, 0.6073], ["N", 0.1752, 0.6701, 0.5959], ["N", 0.3357, 0.9976, 0.5935], ["N", 0.1675, 0.1611, 0.5939], ["N", 0.3384, 0.497, 0.5948], ["N", 0.5011, 0.8276, 0.5961], ["N", 0.5031, 0.3338, 0.5954], ["N", 0.6711, 0.6736, 0.5977], ["N", 0.8366, 0.005, 0.5951], ["N", 0.6645, 0.1652, 0.596], ["N", 0.8348, 0.5008, 0.595], ["N", 0.9935, 0.8341, 0.5944], ["N", 0.0064, 0.3375, 0.5953], ["Ga", 0.1686, 0.6669, 0.5524], ["Ga", 0.3343, 1.0, 0.5515], ["Ga", 0.166, 0.1651, 0.5519], ["Ga", 0.3342, 0.5, 0.5523], ["Ga", 0.5004, 0.832, 0.553], ["Ga", 0.5006, 0.3338, 0.5523], ["Ga", 0.6678, 0.6686, 0.5534], ["Ga", 0.8337, 0.9999, 0.5527], ["Ga", 0.666, 0.1665, 0.5525], ["Ga", 0.8332, 0.5006, 0.5524], ["Ga", 0.9976, 0.8336, 0.5521], ["Ga", 0.001, 0.3339, 0.5522], ["N", 0.0, 0.5, 0.5387], ["N", 0.1667, 0.8333, 0.5387], ["N", 0.0, 0.0, 0.5387], ["N", 0.1667, 0.3333, 0.5387], ["N", 0.3333, 0.6667, 0.5387], ["N", 0.3333, 0.1667, 0.5387], ["N", 0.5, 0.5, 0.5387], ["N", 0.6667, 0.8333, 0.5387], ["N", 0.5, 0.0, 0.5387], ["N", 0.6667, 0.3333, 0.5387], ["N", 0.8333, 0.6667, 0.5387], ["N", 0.8333, 0.1667, 0.5387], ["Ga", 0.0, 0.5, 0.4962], ["Ga", 0.1667, 0.8333, 0.4962], ["Ga", 0.0, 0.0, 0.4962], ["Ga", 0.1667, 0.3333, 0.4962], ["Ga", 0.3333, 0.6667, 0.4962], ["Ga", 0.3333, 0.1667, 0.4962], ["Ga", 0.5, 0.5, 0.4962], ["Ga", 0.6667, 0.8333, 0.4962], ["Ga", 0.5, 0.0, 0.4962], ["Ga", 0.6667, 0.3333, 0.4962], ["Ga", 0.8333, 0.6667, 0.4962], ["Ga", 0.8333, 0.1667, 0.4962], ["N", 0.1667, 0.6667, 0.4823], ["N", 0.3333, 1.0, 0.4823], ["N", 0.1667, 0.1667, 0.4823], ["N", 0.3333, 0.5, 0.4823], ["N", 0.5, 0.8333, 0.4823], ["N", 0.5, 0.3333, 0.4823], ["N", 0.6667, 0.6667, 0.4823], ["N", 0.8333, 1.0, 0.4823], ["N", 0.6667, 0.1667, 0.4823], ["N", 0.8333, 0.5, 0.4823], ["N", 0.0, 0.8333, 0.4823], ["N", 1.0, 0.3333, 0.4823], ["Ga", 0.1667, 0.6667, 0.4398], ["Ga", 0.3333, 1.0, 0.4398], ["Ga", 0.1667, 0.1667, 0.4398], ["Ga", 0.3333, 0.5, 0.4398], ["Ga", 0.5, 0.8333, 0.4398], ["Ga", 0.5, 0.3333, 0.4398], ["Ga", 0.6667, 0.6667, 0.4398], ["Ga", 0.8333, 1.0, 0.4398], ["Ga", 0.6667, 0.1667, 0.4398], ["Ga", 0.8333, 0.5, 0.4398], ["Ga", 0.0, 0.8333, 0.4398], ["Ga", 1.0, 0.3333, 0.4398], ["N", 0.0, 0.5, 0.4259], ["N", 0.1667, 0.8333, 0.4259], ["N", 0.0, 0.0, 0.4259], ["N", 0.1667, 0.3333, 0.4259], ["N", 0.3333, 0.6667, 0.4259], ["N", 0.3333, 0.1667, 0.4259], ["N", 0.5, 0.5, 0.4259], ["N", 0.6667, 0.8333, 0.4259], ["N", 0.5, 0.0, 0.4259], ["N", 0.6667, 0.3333, 0.4259], ["N", 0.8333, 0.6667, 0.4259], ["N", 0.8333, 0.1667, 0.4259], ["Ga", 0.0, 0.5, 0.3835], ["Ga", 0.1667, 0.8333, 0.3835], ["Ga", 0.0, 0.0, 0.3835], ["Ga", 0.1667, 0.3333, 0.3835], ["Ga", 0.3333, 0.6667, 0.3835], ["Ga", 0.3333, 0.1667, 0.3835], ["Ga", 0.5, 0.5, 0.3835], ["Ga", 0.6667, 0.8333, 0.3835], ["Ga", 0.5, 0.0, 0.3835], ["Ga", 0.6667, 0.3333, 0.3835], ["Ga", 0.8333, 0.6667, 0.3835], ["Ga", 0.8333, 0.1667, 0.3835], ["N", 0.1667, 0.6667, 0.3696], ["N", 0.3333, 1.0, 0.3696], ["N", 0.1667, 0.1667, 0.3696], ["N", 0.3333, 0.5, 0.3696], ["N", 0.5, 0.8333, 0.3696], ["N", 0.5, 0.3333, 0.3696], ["N", 0.6667, 0.6667, 0.3696], ["N", 0.8333, 1.0, 0.3696], ["N", 0.6667, 0.1667, 0.3696], ["N", 0.8333, 0.5, 0.3696], ["N", 0.0, 0.8333, 0.3696], ["N", 1.0, 0.3333, 0.3696], ["H", 0.3333, 1.0, 0.3474], ["H", 0.1667, 0.1667, 0.3474], ["H", 0.3333, 0.5, 0.3474], ["H", 0.5, 0.8333, 0.3474], ["H", 0.6667, 0.6667, 0.3474], ["H", 0.6667, 0.1667, 0.3474], ["H", 0.8333, 0.5, 0.3474], ["H", 0.0, 0.8333, 0.3474], ["H", 1.0, 0.3333, 0.3474], ["Ga", 0.9986, 0.5016, 0.0017], ["Ga", 0.1638, 0.8318, 0.001], ["Ga", 0.9982, 0.9993, 0.002], ["Ga", 0.1586, 0.3336, 0.9974], ["Ga", 0.3324, 0.6724, 0.0025], ["Ga", 0.3317, 0.1674, 0.0009], ["Ga", 0.5008, 0.4982, 0.998], ["Ga", 0.6643, 0.8304, 0.001], ["Ga", 0.5012, 0.998, 1.0], ["Ga", 0.6629, 0.3291, 0.9999], ["Ga", 0.8275, 0.6664, 0.9995], ["Ga", 0.828, 0.1647, 0.0008], ["N", 0.1636, 0.6677, 0.0158], ["N", 0.3328, 0.9992, 0.0129], ["N", 0.1644, 0.1703, 0.0131], ["N", 0.3301, 0.4985, 0.0108], ["N", 0.5014, 0.8349, 0.0157], ["N", 0.4993, 0.3339, 0.0141], ["N", 0.6618, 0.663, 0.0144], ["N", 0.8315, 0.9991, 0.0141], ["N", 0.6645, 0.1656, 0.0147], ["N", 0.829, 0.4994, 0.0128], ["N", 0.9979, 0.8331, 0.0143], ["N", 0.9959, 0.3323, 0.014], ["Ga", 0.1662, 0.667, 0.0574], ["Ga", 0.3337, 0.9998, 0.0561], ["Ga", 0.1666, 0.168, 0.0561], ["Ga", 0.3331, 0.4991, 0.0554], ["Ga", 0.5008, 0.8342, 0.0571], ["Ga", 0.5006, 0.3342, 0.0563], ["Ga", 0.6658, 0.6659, 0.0564], ["Ga", 0.8326, 0.9997, 0.0566], ["Ga", 0.6664, 0.1666, 0.0567], ["Ga", 0.8324, 0.5, 0.056], ["Ga", 0.9995, 0.8329, 0.0567], ["Ga", 0.9998, 0.3331, 0.0564], ["N", 0.0, 0.5, 0.0703], ["N", 0.1667, 0.8333, 0.0703], ["N", 0.0, 0.0, 0.0703], ["N", 0.1667, 0.3333, 0.0703], ["N", 0.3333, 0.6667, 0.0703], ["N", 0.3333, 0.1667, 0.0703], ["N", 0.5, 0.5, 0.0703], ["N", 0.6667, 0.8333, 0.0703], ["N", 0.5, 0.0, 0.0703], ["N", 0.6667, 0.3333, 0.0703], ["N", 0.8333, 0.6667, 0.0703], ["N", 0.8333, 0.1667, 0.0703], ["Ga", 0.0, 0.5, 0.1127], ["Ga", 0.1667, 0.8333, 0.1127], ["Ga", 0.0, 0.0, 0.1127], ["Ga", 0.1667, 0.3333, 0.1127], ["Ga", 0.3333, 0.6667, 0.1127], ["Ga", 0.3333, 0.1667, 0.1127], ["Ga", 0.5, 0.5, 0.1127], ["Ga", 0.6667, 0.8333, 0.1127], ["Ga", 0.5, 0.0, 0.1127], ["Ga", 0.6667, 0.3333, 0.1127], ["Ga", 0.8333, 0.6667, 0.1127], ["Ga", 0.8333, 0.1667, 0.1127], ["N", 0.1667, 0.6667, 0.1266], ["N", 0.3333, 1.0, 0.1266], ["N", 0.1667, 0.1667, 0.1266], ["N", 0.3333, 0.5, 0.1266], ["N", 0.5, 0.8333, 0.1266], ["N", 0.5, 0.3333, 0.1266], ["N", 0.6667, 0.6667, 0.1266], ["N", 0.8333, 1.0, 0.1266], ["N", 0.6667, 0.1667, 0.1266], ["N", 0.8333, 0.5, 0.1266], ["N", 0.0, 0.8333, 0.1266], ["N", 1.0, 0.3333, 0.1266], ["Ga", 0.1667, 0.6667, 0.1691], ["Ga", 0.3333, 1.0, 0.1691], ["Ga", 0.1667, 0.1667, 0.1691], ["Ga", 0.3333, 0.5, 0.1691], ["Ga", 0.5, 0.8333, 0.1691], ["Ga", 0.5, 0.3333, 0.1691], ["Ga", 0.6667, 0.6667, 0.1691], ["Ga", 0.8333, 1.0, 0.1691], ["Ga", 0.6667, 0.1667, 0.1691], ["Ga", 0.8333, 0.5, 0.1691], ["Ga", 0.0, 0.8333, 0.1691], ["Ga", 1.0, 0.3333, 0.1691], ["N", 0.0, 0.5, 0.183], ["N", 0.1667, 0.8333, 0.183], ["N", 0.0, 0.0, 0.183], ["N", 0.1667, 0.3333, 0.183], ["N", 0.3333, 0.6667, 0.183], ["N", 0.3333, 0.1667, 0.183], ["N", 0.5, 0.5, 0.183], ["N", 0.6667, 0.8333, 0.183], ["N", 0.5, 0.0, 0.183], ["N", 0.6667, 0.3333, 0.183], ["N", 0.8333, 0.6667, 0.183], ["N", 0.8333, 0.1667, 0.183], ["Ga", 0.0, 0.5, 0.2255], ["Ga", 0.1667, 0.8333, 0.2255], ["Ga", 0.0, 0.0, 0.2255], ["Ga", 0.1667, 0.3333, 0.2255], ["Ga", 0.3333, 0.6667, 0.2255], ["Ga", 0.3333, 0.1667, 0.2255], ["Ga", 0.5, 0.5, 0.2255], ["Ga", 0.6667, 0.8333, 0.2255], ["Ga", 0.5, 0.0, 0.2255], ["Ga", 0.6667, 0.3333, 0.2255], ["Ga", 0.8333, 0.6667, 0.2255], ["Ga", 0.8333, 0.1667, 0.2255], ["N", 0.1667, 0.6667, 0.2394], ["N", 0.3333, 1.0, 0.2394], ["N", 0.1667, 0.1667, 0.2394], ["N", 0.3333, 0.5, 0.2394], ["N", 0.5, 0.8333, 0.2394], ["N", 0.5, 0.3333, 0.2394], ["N", 0.6667, 0.6667, 0.2394], ["N", 0.8333, 1.0, 0.2394], ["N", 0.6667, 0.1667, 0.2394], ["N", 0.8333, 0.5, 0.2394], ["N", 0.0, 0.8333, 0.2394], ["N", 1.0, 0.3333, 0.2394], ["H", 0.3333, 1.0, 0.2615], ["H", 0.1667, 0.1667, 0.2615], ["H", 0.3333, 0.5, 0.2615], ["H", 0.5, 0.8333, 0.2615], ["H", 0.6667, 0.6667, 0.2615], ["H", 0.6667, 0.1667, 0.2615], ["H", 0.8333, 0.5, 0.2615], ["H", 0.0, 0.8333, 0.2615], ["H", 1.0, 0.3333, 0.2615], ["N", 0.8467, 0.0494, 0.7546], ["Al", 0.8448, 0.6312, 0.7711], ["Al", 0.8534, 0.361, 0.6602], ["O", 0.1871, 0.0223, 0.6922], ["Al", 0.6796, 0.5046, 0.6669], ["Al", 0.6633, 0.149, 0.9408], ["O", 0.3948, 0.4512, 0.7403], ["N", 0.069, 0.3627, 0.7473], ["O", 0.3949, 0.5541, 0.8043], ["Al", 0.9699, 0.1352, 0.9463], ["Ta", 0.9936, 0.1032, 0.8285], ["O", 0.9428, 0.7992, 0.7564], ["O", 0.6336, 0.8054, 0.9619], ["O", 0.1254, 0.8506, 0.6437], ["N", 0.5511, 0.1854, 0.9102], ["N", 0.6147, 0.7828, 0.7712], ["O", 0.2162, 0.7558, 0.6766], ["O", 0.536, 0.981, 0.7464], ["O", 0.677, 0.6705, 0.8248], ["Al", 0.0376, 0.1832, 0.759], ["Al", 0.4289, 0.0073, 0.8936], ["O", 0.3895, 0.6566, 0.8643], ["Al", 0.2593, 0.5009, 0.7409], ["Al", 0.5005, 0.8036, 0.7386], ["O", 0.1275, 0.8122, 0.9602], ["O", 0.7448, 0.2491, 0.8604], ["O", 0.6965, 0.3612, 0.6518], ["O", 0.3264, 0.8639, 0.7981], ["Ta", 0.6645, 0.3563, 0.8809], ["O", 0.5196, 0.3267, 0.8568], ["Al", 0.7755, 0.2127, 0.8234], ["O", 0.3272, 0.6802, 0.7504], ["O", 0.3527, 0.2712, 0.9041], ["N", 0.177, 0.5838, 0.9147], ["Al", 0.2354, 0.7574, 0.7684], ["N", 0.6384, 0.7523, 0.7373], ["Al", 0.6288, 0.6685, 0.9374], ["O", 0.1022, 0.3105, 0.9564], ["O", 0.5398, 0.9976, 0.9604], ["O", 0.4009, 0.8567, 0.9123], ["Al", 0.5756, 0.9296, 0.6757], ["O", 0.695, 0.914, 0.6503], ["O", 0.6073, 0.1495, 0.8073], ["Ta", 0.2894, 0.5238, 0.8378], ["Al", 0.495, 0.8282, 0.9445], ["O", 0.9072, 0.6414, 0.8079], ["O", 0.336, 0.1198, 0.8283], ["Al", 0.7194, 0.0985, 0.737], ["O", 0.8234, 0.1517, 0.96], ["O", 0.4354, 0.0236, 0.6978], ["O", 0.1296, 0.5409, 0.8349], ["O", 0.7687, 0.2699, 0.745], ["O", 0.4323, 0.198, 0.74], ["O", 0.5311, 0.4919, 0.9575], ["O", 0.348, 0.1901, 0.9616], ["Al", 0.5865, 0.5579, 0.7343], ["Al", 0.4093, 0.0332, 0.7349], ["O", 0.8263, 0.7026, 0.9606], ["Al", 0.8523, 0.6902, 0.8907], ["O", 0.6572, 0.558, 0.7693], ["O", 0.525, 0.4922, 0.6517], ["O", 0.6348, 0.452, 0.9119], ["Al", 0.3531, 0.4413, 0.6651], ["Al", 0.3019, 0.6648, 0.6822], ["O", 0.8727, 0.5179, 0.7497], ["O", 0.8402, 0.6461, 0.6523], ["O", 0.4671, 0.9566, 0.6485], ["Al", 0.8601, 0.0702, 0.6686], ["Ta", 0.8554, 0.189, 0.8903], ["O", 0.34, 0.1301, 0.6458], ["O", 0.2731, 0.0166, 0.8839], ["Al", 0.5746, 0.6278, 0.7946], ["O", 0.0017, 0.7248, 0.7019], ["Al", 0.027, 0.6909, 0.6647], ["O", 0.2125, 0.5057, 0.7024], ["Al", 0.9423, 0.4108, 0.7647], ["Al", 0.9855, 0.8369, 0.9472], ["O", 0.6422, 0.2871, 0.9601], ["Al", 0.772, 0.9392, 0.7871], ["Al", 0.351, 0.6778, 0.9008], ["O", 0.3456, 0.5994, 0.6515], ["O", 0.7364, 0.7242, 0.9073], ["Ta", 0.4315, 0.0256, 0.8211], ["O", 0.4809, 0.6814, 0.9228], ["O", 0.6685, 0.4837, 0.7074], ["O", 0.2115, 0.312, 0.6455], ["O", 0.8261, 0.533, 0.8743], ["O", 0.9962, 0.0461, 0.6498], ["O", 0.2357, 0.8862, 0.7435], ["O", 0.2713, 0.3564, 0.8522], ["Al", 0.176, 0.6883, 0.9457], ["O", 0.922, 0.9187, 0.7052], ["O", 0.0891, 0.2097, 0.797], ["Al", 0.0889, 0.9308, 0.8789], ["O", 0.3062, 0.3036, 0.6924], ["O", 0.8897, 0.3699, 0.8027], ["O", 0.333, 0.7345, 0.9653], ["O", 0.0176, 0.2055, 0.6901], ["O", 0.0361, 0.5274, 0.9627], ["O", 0.9968, 0.9991, 0.9601], ["Al", 0.0044, 0.5498, 0.8134], ["Al", 0.854, 0.7501, 0.8269], ["N", 0.728, 0.0263, 0.7007], ["O", 0.9981, 0.5226, 0.6483], ["Ta", 0.3045, 0.9724, 0.6675], ["O", 0.9458, 0.7955, 0.8591], ["O", 0.9489, 0.2193, 0.8517], ["O", 0.4655, 0.9797, 0.8571], ["O", 0.4613, 0.7839, 0.6988], ["O", 0.9741, 0.1364, 0.9084], ["O", 0.012, 0.8246, 0.91], ["Ta", 0.3107, 0.2115, 0.8649], ["Al", 0.7697, 0.4032, 0.7224], ["O", 0.893, 0.3875, 0.6976], ["Al", 0.147, 0.1671, 0.6728], ["Al", 0.0613, 0.43, 0.9349], ["Al", 0.7898, 0.9226, 0.7233], ["O", 0.0894, 0.5978, 0.7792], ["O", 0.8998, 0.3391, 0.9142], ["Ta", 0.4891, 0.304, 0.9355], ["Ta", 0.0536, 0.8829, 0.723], ["Al", 0.0367, 0.3552, 0.7069], ["O", 0.7893, 0.0595, 0.815], ["Al", 0.3218, 0.258, 0.7291], ["N", 0.1034, 0.0798, 0.8579], ["O", 0.9009, 0.9154, 0.8093], ["O", 0.1509, 0.1388, 0.7416], ["O", 0.6951, 0.0594, 0.9087], ["O", 0.8452, 0.2065, 0.6479]]}, "definitions": "The barrier for holes is the channel's valence edge less the insulator's, and that for electrons is the insulator's conduction edge less the channel's. By our own rule, the glass's valence edge passes over one filled level for every 20 anions, which in oxides usually puts it 0.2 to 0.7 eV under the highest, and with nitrogen can put it further. Its conduction edge passes over up to as many empty levels that are spread over fewer than ten atoms.", "run_times": ["r²SCAN and HSE06 on the channel's crystal (4 atoms): 11 s on 16 vCPUs (Intel Xeon).", "melt, quench and vibrations of the glass with PET-MAD, 6 runs (118 atoms): 2,438 to 2,693 s each on 4 vCPUs (AMD EPYC).", "r²SCAN relaxation of the glass in the DFT code, 6 runs (118 atoms): 90 to 582 s each on 16 vCPUs (AMD EPYC, Intel Xeon).", "levels of the glass in the DFT code, once with HSE06 and twice with dielectric-dependent PBE0, 6 runs (118 atoms): 166 to 440 s each on 16 vCPUs (AMD EPYC, Intel Xeon).", "melt and quench of the insulator on the channel with PET-MAD, 10 runs (297 atoms): 1,401 to 1,637 s each on 16 vCPUs (AMD EPYC).", "r²SCAN relaxation of the stack in the DFT code, 10 runs (387 atoms): 356 to 1,116 s each on 16 vCPUs (AMD EPYC, Intel Xeon)."]}